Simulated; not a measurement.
{"formula": "Pd2CuGa", "space_group": "Fm-3m", "property": "relaxed structure and formation energy", "method": {"name": "r²SCAN", "program": "dft", "known_error": "On alloys and other crystals with few anions or none in our tests, it missed measured formation enthalpies by 0.05 eV per atom and volumes by 1.5% on average. Its competing phases and elements may have used any of our builds. Put on one zero, their energies agreed within 0.13 meV per atom in nine of ten, but about one magnetic run in fifty ended in another state."}, "notes": ["A learned potential took the relaxation's first steps, and DFT finished it. No distortion of lower symmetry was looked for, except any that an order of spins or orbitals brings, so the crystal may be unstable against one.", "The hull is built from a list of measured and predicted phases of these elements, in the same method. Most of those were relaxed by a learned potential and then loosely by DFT, which in a few left the potential's cell as it was.", "In our tests the cohesive energies of 22 transition metals missed by 0.4 eV per atom on average, and a compound carries its elements' errors in proportion.", "The states at the Fermi level are averaged over about 0.1 eV.", "The formation energy is relative to fcc Pd (ferromagnetic in r²SCAN, unlike the real metal; the moments lower that metal by about 10 meV per Pd atom), fcc Cu and α-Ga.", "The relaxed crystal is itself among the listed phases, one from the Materials Project."], "caution": "Some of these results are doubtful; see the notes after them.", "values": {"formation_energy_eV_per_atom": -0.479, "energy_above_hull_meV_per_atom": 16, "cohesive_energy_eV_per_atom": 4.21, "band_gap_eV": 0.0, "states_at_fermi_level_per_eV_per_atom": 0.4, "unenhanced_sommerfeld_coefficient_mJ_per_K2_per_mol_of_atoms": 0.95, "density_g_per_cm3": 10.49, "volume_Å3_per_atom": 13.7, "magnetic_order": "none", "dimensions_of_bonding": 3, "is_polar": false, "nearest_neighbours_Å": {"Pd–Cu": 2.61, "Pd–Ga": 2.61}, "neighbours": {"Pd": "4 Ga at 2.61 Å, 4 Cu at 2.61 Å and 6 Pd at 3.01 Å", "Cu": "8 Pd at 2.61 Å and 6 Ga at 3.01 Å", "Ga": "8 Pd at 2.61 Å and 6 Cu at 3.01 Å"}, "lowest_mixture_of_other_formulas": [{"formula": "Pd2Ga", "space_group": "Pnma", "share_of_atoms": 0.75, "formation_energy_eV_per_atom": -0.645, "structure_is_from": "the Materials Project"}, {"formula": "Cu", "share_of_atoms": 0.25}], "energy_above_that_mixture_meV_per_atom": 5}, "structure": {"cell": {"a": 6.029}, "sites": [["Pd", "8c", 0.25, 0.25, 0.25], ["Cu", "4a", 0, 0, 0], ["Ga", "4b", 0.5, 0.5, 0.5]], "relaxed_in": "r²SCAN", "before_relaxation": {"source": "a calculated one from the Alexandria database", "space_group": "Fm-3m", "cell": {"a": 6.109}, "sites": [["Pd", "8c", 0.25, 0.25, 0.25], ["Cu", "4a", 0, 0, 0], ["Ga", "4b", 0.5, 0.5, 0.5]]}}, "notes_on_the_results": {"notes": ["In a separate calculation of its elastic constants at 0 K, a strain lowered the structure's energy, so it came out mechanically unstable. These values are for it undistorted.", "The crystal lies 16 meV per atom above another structure of this formula, one from OQMD in space group I4/mmm. That structure has a formation energy of −0.495 eV per atom and 13.7 Å³ per atom, and is listed with 4 atoms in its primitive cell. On its own mesh of k-points, that structure's gap is zero in r²SCAN.", "No lower state came from starting with parallel spins."]}, "run_times": {"relaxation_and_ground_state": ["The learned potential PET-MAD, first guess at the structure, which DFT may not use (4 atoms): 15 s on 4 vCPUs (AMD EPYC).", "r²SCAN single point, 4 runs (4 atoms): from 6 s (8×8×8 k-mesh, light settings) to 8 s (8×8×8 k-mesh, spin-polarised, light settings) on 4 vCPUs (Intel Xeon), summing to 29 s.", "r²SCAN relaxation, 2 runs (4 atoms): 7 s (9×9×9 k-mesh, 4 steps) and 9 s (16×16×16 k-mesh, 3 steps) on 4 vCPUs (Intel Xeon).", "r²SCAN single point with band energies (4 atoms, 9×9×9 k-mesh, bands at 145 k-points): 8 s on 4 vCPUs (Intel Xeon).", "Together these used 4.5 vCPU-minutes."]}}